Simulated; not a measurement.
{"formula": "Ti2Co3Pt3", "space_group": "Pmmm", "property": "Bader charges", "method": {"name": "r²SCAN, with Bader's analysis of the density", "program": "our DFT code", "known_error": "In our tests on over 100 crystals, our DFT code's and VASP's mean charges of an element differed by 0.01 e in the median, and by about 0.3 e at most, in perchlorates, where our DFT code's match a calculation with all the electrons."}, "notes": ["Sites are numbered by element in the order of the structure's list, and are given only where an element's atoms differ by 0.05 e or more.", "A Bader charge is not an oxidation state: in a salt it's usually smaller, and in an alloy it also counts how the atoms share the space.", "Our own script averages the atoms' charges, and gives any maximum of the density on a bond between two like atoms of a non-metal or metalloid to those atoms.", "Electrons between the atoms, as in an electride, count as an atom's unless the density has a maximum there.", "The values leave out spin–orbit coupling.", "The remaining notes are on the crystal's structure and ground state.", "r²SCAN puts the magnetic metals Cr, Fe and Co too low in energy beside many of their compounds, so one that has been made can seem unstable, most of all where that element is among its competing phases.", "r²SCAN can give a metal moments that are too large, or that the real one lacks, and can choose the wrong order."], "structure": {"cell": {"a": 3.746, "b": 3.781, "c": 7.573}, "sites": [["Ti", "2q", 0, 0, 0.2374], ["Co", "1b", 0.5, 0, 0], ["Co", "1e", 0, 0.5, 0], ["Co", "1g", 0, 0.5, 0.5], ["Pt", "1d", 0.5, 0, 0.5], ["Pt", "2t", 0.5, 0.5, 0.242]], "relaxed_in": "r²SCAN", "starting_structure": "a calculated one from the Alexandria database"}, "values": {"mean_charges_e": {"Ti": 1.55, "Co": 0.0, "Pt": -1.03}, "charges_of_unlike_sites_e": {"Co1": -0.14, "Co2": -0.11, "Co3": 0.24, "Pt1": -0.89, "Pt2": -1.1}, "mean_basin_volumes_Å3": {"Ti": 8.8, "Co": 11.6, "Pt": 18.3}}, "ground_state": {"method": "r²SCAN", "program": "our DFT code", "energy_above_hull_meV_per_atom": 6, "magnetic_order": "ferrimagnetic"}, "run_times": {"this_property": ["Our DFT code, r²SCAN single point with Bader charges (8 atoms, 800 k-points, spin-polarised): 57 s on 16 vCPUs (AMD EPYC)."]}}